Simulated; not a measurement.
{"formula": "La2GaBi", "space_group": "Cmcm", "property": "optical response and colour of a metal", "method": {"name": "r²SCAN+rVV10", "program": "dft", "known_error": "In our tests on 21 metals, its reflectance near 633 nm missed the measured one by 4 percentage points in the median, but by 19 to 28 in copper, TiN and AuAl₂, and in an earlier test by 38 in VN."}, "notes": ["The spectrum is that of independent particles, without local fields or spin–orbit coupling. The free electrons' damping isn't calculated, but taken as 0.1 eV. The transitions between bands are smeared by 0.1 eV, and their lifetimes, which would smooth peaks and dips, are left out.", "A reflectance is a flat surface's at normal incidence, and the colour is that of its mirror reflection in daylight. They and ε are means over polarisations. The film is free-standing and has that mean ε, and the sunlight is AM1.5G. The sphere is far smaller than the wavelength, and a value for a range is a mean over photon energy.", "r²SCAN+rVV10 misplaces the f levels of La, so the transitions from or to them are unreliable.", "The lowest plasmon is taken as the first energy at which ε₁ rises through zero with an ε₂ under 2, or under 5 if that zero is sharp. The strongest peak of energy loss can lie far higher. Over 8 eV ε₁ often grazes zero, so the plasmon can be many eV wide, and another zero could have counted. Its energy hasn't been tested against measurement."], "structure": {"cell": {"a": 4.704, "b": 24.824, "c": 4.493}, "sites": [["La", "4c", 0, 0.0574, 0.25], ["La", "4c", 0, 0.3205, 0.25], ["Ga", "4c", 0, 0.4664, 0.25], ["Bi", "4c", 0, 0.1879, 0.25]], "relaxed_in": "r²SCAN+rVV10", "starting_structure": "a guess, made by putting other elements into a known structure and scaling its cell"}, "values": {"unscreened_plasma_energy_of_free_electrons_eV": 1.79, "least_unscreened_plasma_energy_over_polarisations_eV": 0.82, "polarisation_of_plasmon_and_onset": "along c", "lowest_plasmon_eV": 11.31, "interband_onset_eV": null, "reflectance_percent": {"450 nm": 44, "550 nm": 42, "633 nm": 43, "650 nm": 44}, "permittivity_at_633_nm": {"ε1": 7.7, "ε2": 15}, "interband_ε2": {"0.5 eV": 15, "0.75 eV": 14, "1 eV": 17, "1.25 eV": 14, "1.5 eV": 14, "2 eV": 15, "3 eV": 11, "5 eV": 9.6}, "colour_CIELAB": {"L*": 71, "a*": 1, "b*": -1, "C*": 1}, "sunlight_absorbed_by_an_opaque_piece_percent": 57, "daylight_through_a_10_nm_film_percent": 31, "width_of_hyperbolic_range_eV": 0.0, "absorption_of_a_small_sphere_in_water_um2_per_um3": {"400 to 700 nm": 14, "700 to 1350 nm": 5.1}, "mean_interband_ε2_from_800_to_2500_nm": 15}, "ground_state": {"method": "r²SCAN+rVV10", "program": "dft", "energy_above_hull_meV_per_atom": 70, "magnetic_order": "none"}, "notes_on_the_results": {"notes": ["The free electrons' plasma energy is 1.79 eV (2.0 along a, 0.8 along b and 2.2 along c). The plasmon is given for light polarised along c, where the crystal conducts best. That polarisation's ε₁ first rises through zero at 0.44 eV, but with an ε₂ of 15 that is too damped to count as a plasmon. The lowest zero that is sharp, or has little loss, is the plasmon at 11.31 eV.", "Up to 8 eV, the mean ε₂ of the transitions between bands has a local peak of 17 at 1.0 eV. For light polarised along c, the ε₂ of the transitions between bands is already over 1 at 0.3 eV, the lowest energy that is looked at, so no onset is given. A clear window, in which it stays under 1 just above the plasmon, is looked for only where the plasmon lies under 5 eV.", "The absorption of a small sphere of it in water has no strong, clear peak between 0.5 and 5 eV, but rises to 55 μm² per μm³ by 5 eV. The sphere's plasmon needs ε₁ near −3.5 and a small ε₂.", "From 4.39 eV to 4.63 eV, ε₁ is negative for one polarisation and positive for another, and that is the widest of several such stretches. But to count as hyperbolic it has to be larger in size than ε₂ in both, and no such range is 0.05 eV wide. Within that stretch it comes nearest at 4.52 eV, where ε is 2.5 + 13i along a, −1.9 + 9.6i along b and −0.74 + 11i along c."]}, "run_times": {"this_property": ["r²SCAN+rVV10 single point with independent-particle optics (8 atoms, 270 k-points, 171 bands, k·p interpolation between the k-points): 2.5 min on 4 vCPUs (AMD EPYC)."]}}